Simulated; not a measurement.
{"series": "Binding of SO₄²⁻, to give Y(III) with n × sulfate, at a net charge of +3 − 2n", "what_changes": "the number of ligands, n", "about": "These values are gathered from the members' own records, and the series may have further members that aren't given here. A pair of members is compared in the methods that have both. The methods disagree on it if two put it in opposite orders, each by more than any stated margin, and it's otherwise too close to tell if one is within that margin. Signs are counted likewise. A percentage is null where the mean size is within the margin. Agreement between methods doesn't show that they're right.", "quantities": [{"quantity": "log₁₀ K of binding, with 12 outer waters", "methods_and_checks": ["Single points in def2-TZVPD and SMD water, with any CCSD(T) in a local approximation (DLPNO) and near its basis limit, on B3LYP-D4's structures and vibrations of the lowest forms that a learned potential proposed, at 25 °C. Any CCSD(T) has ωB97M-V's outer waters. All methods share their arrangements, which scatter by about 6 kJ/mol a solute, so small differences between members may be chance. Against 553 binding constants that were measured, or follow from measured constants, ωB97M-V's values with 12 outer waters were 2.5 powers of ten off on average (50% of their mean size), with a mean error of +1.8. The other methods' average misses were: PBE0-D3(BJ) 3.3, r²SCAN-D4 2.9, CCSD(T) 2.5 (on 131). Between like-charged cases that differ only in the ion or the ligand, the 2741 changes were off by 67% of their measured mean size, and 92% of the 1754 of a power of ten or more had the right sign. Within one oxidation state, the 2708 changes were off by 67% of their measured mean size, and 92% of the 1736 of a power of ten or more had the right sign. The check of ωB97M-V, whose marks were 2 powers of ten, 50% and 85%, was missed."], "members": [{"member": "n = 1", "note": "[Y(H₂O)₈]³⁺ + SO₄²⁻ ⇌ [Y(SO₄)(H₂O)₇]⁺ + H₂O.", "ωB97M-V": 5.3, "PBE0-D3(BJ)": 7.9, "r²SCAN-D4": 6.3, "CCSD(T)": 6.3}, {"member": "n = 2", "note": "[Y(SO₄)(H₂O)₇]⁺ + SO₄²⁻ ⇌ [Y(SO₄)₂(H₂O)₆]⁻ + H₂O.", "ωB97M-V": 4.8, "PBE0-D3(BJ)": 5.4, "r²SCAN-D4": 5.3}], "agreement": {"margin": 0.5, "all methods": {"on_each_member's_sign": {"agree": 2, "disagree": 0}, "on_each_pair's_order": {"agree": 0, "disagree": 0, "too_close_to_tell": 1}}, "PBE0-D3(BJ) against ωB97M-V": {"on_each_member's_sign": {"agree": 2, "disagree": 0}, "on_each_pair's_order": {"agree": 0, "disagree": 0, "too_close_to_tell": 1}, "mean_difference": 1.6, "mean_absolute_difference_as_percent_of_the_mean_size": 31.7, "mean_absolute_difference_in_changes_between_members_as_percent_of_their_mean_size": null}, "r²SCAN-D4 against ωB97M-V": {"on_each_member's_sign": {"agree": 2, "disagree": 0}, "on_each_pair's_order": {"agree": 0, "disagree": 0, "too_close_to_tell": 1}, "mean_difference": 0.75, "mean_absolute_difference_as_percent_of_the_mean_size": 14.9, "mean_absolute_difference_in_changes_between_members_as_percent_of_their_mean_size": null}}}, {"quantity": "log₁₀ K of binding, with no outer waters", "methods_and_checks": ["Single points in def2-TZVPD and SMD water, with any CCSD(T) in a local approximation (DLPNO) and near its basis limit, on B3LYP-D4's structures and vibrations of the lowest forms that a learned potential proposed, at 25 °C. Each species' form was chosen by ωB97M-V, allowing for outer waters, and so needn't be its lowest without them, or in another method. Against 553 binding constants that were measured, or follow from measured constants, ωB97M-V's values with no outer waters were 9.3 powers of ten off on average (185% of their mean size), with a mean error of +9.3. The other methods' average misses were: PBE0-D3(BJ) 10.0, r²SCAN-D4 10.1, LC-ωPBE-D3(BJ) 10.4, CCSD(T) 9.1 (on 188). Between like-charged cases that differ only in the ion or the ligand, the 2741 changes were off by 121% of their measured mean size, and 93% of the 1754 of a power of ten or more had the right sign. Within one oxidation state, the 2708 changes were off by 120% of their measured mean size, and 93% of the 1736 of a power of ten or more had the right sign. The check of ωB97M-V, whose marks were 2 powers of ten, 50% and 85%, was missed."], "members": [{"member": "n = 1", "note": "[Y(H₂O)₈]³⁺ + SO₄²⁻ ⇌ [Y(SO₄)(H₂O)₇]⁺ + H₂O.", "ωB97M-V": 11.5, "PBE0-D3(BJ)": 12.5, "r²SCAN-D4": 12.9, "LC-ωPBE-D3(BJ)": 11.6, "CCSD(T)": 12.5}, {"member": "n = 2", "note": "[Y(SO₄)(H₂O)₇]⁺ + SO₄²⁻ ⇌ [Y(SO₄)₂(H₂O)₇]⁻.", "ωB97M-V": 5.4, "PBE0-D3(BJ)": 5.6, "r²SCAN-D4": 6.9, "LC-ωPBE-D3(BJ)": 4.4}], "agreement": {"margin": 0.5, "all methods": {"on_each_member's_sign": {"agree": 2, "disagree": 0}, "on_each_pair's_order": {"agree": 1, "disagree": 0}}, "PBE0-D3(BJ) against ωB97M-V": {"on_each_member's_sign": {"agree": 2, "disagree": 0}, "on_each_pair's_order": {"agree": 1, "disagree": 0}, "mean_difference": 0.6, "mean_absolute_difference_as_percent_of_the_mean_size": 7.1, "mean_absolute_difference_in_changes_between_members_as_percent_of_their_mean_size": 13.1}, "r²SCAN-D4 against ωB97M-V": {"on_each_member's_sign": {"agree": 2, "disagree": 0}, "on_each_pair's_order": {"agree": 1, "disagree": 0}, "mean_difference": 1.45, "mean_absolute_difference_as_percent_of_the_mean_size": 17.2, "mean_absolute_difference_in_changes_between_members_as_percent_of_their_mean_size": 1.6}, "LC-ωPBE-D3(BJ) against ωB97M-V": {"on_each_member's_sign": {"agree": 2, "disagree": 0}, "on_each_pair's_order": {"agree": 1, "disagree": 0}, "mean_difference": -0.45, "mean_absolute_difference_as_percent_of_the_mean_size": 6.5, "mean_absolute_difference_in_changes_between_members_as_percent_of_their_mean_size": 18.0}}}, {"quantity": "the product's shortest bond from the centre to that ligand, in Å", "methods_and_checks": ["B3LYP-D4 in C-PCM water, with no outer waters. Each species' form was chosen by ωB97M-V, allowing for outer waters, and so needn't be its lowest without them, or in another method."], "members": [{"member": "n = 1", "note": "In [Y(SO₄)(H₂O)₇]⁺.", "B3LYP-D4": 2.291}, {"member": "n = 2", "note": "In [Y(SO₄)₂(H₂O)₇]⁻.", "B3LYP-D4": 2.356}]}]}